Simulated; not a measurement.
{"formula": "Rb3LaPu2Se6", "space_group": "C2/m", "property": "relaxed structure and formation energy", "method": {"name": "r²SCAN+rVV10", "program": "dft", "known_error": "On compounds of Pa to Cm in our tests, with or without rVV10, it missed over 50 measured formation enthalpies by 0.07 to 0.08 eV per atom and 147 volumes by 2.2% on average."}, "notes": ["A learned potential took the relaxation's first steps, and DFT finished it. No distortion of lower symmetry was looked for, except any that an order of spins or orbitals brings, so the crystal may be unstable against one.", "The values with spin–orbit coupling rest on a further run, with no atom moved and the spins started along c. All the others leave it out. With Pa to Cm we haven't tested the coupling's effect on the formation energy against measurement, and it can differ much between functionals and between programs.", "The hull is built from a list of measured and predicted phases of these elements, in the same method. Most of those were relaxed by a learned potential and then loosely by DFT, which in a few left the potential's cell as it was.", "In our tests the cohesive energies of Th to Cm missed by up to 1 eV per atom.", "The density takes Pu's mass number as 244.", "A label such as Rb1 counts that element's sites, in the structure's order.", "The formation energy is relative to bcc Rb, double hcp La, distorted δ-Pu (not its usual form, antiferromagnetic in r²SCAN+rVV10, unlike the real metal) and trigonal Se.", "Our list of phases has no other structure of this formula, so none was compared.", "A partly filled 5f shell has several states in r²SCAN, and a calculation can end in one that is up to 0.1 eV per atom above the lowest, with another gap and another ranking of the magnetic orders.", "The moments on plutonium are the spins alone, without the orbital moment, which opposes the spin and is usually as large or larger. The real moments on plutonium, and their order, may be quite different, or they may vanish. With five 5f electrons plutonium's real moment is about 1 μB at most, and with six it is zero, so a larger spin here doesn't mean a larger real moment.", "Plutonium has no stable isotope, so this crystal is radioactive.", "r²SCAN+rVV10 can choose the wrong magnetic order, or give one to a crystal that really has none."], "caution": "Some of these results are doubtful; see the notes after them.", "values": {"formation_energy_eV_per_atom": -1.91, "energy_above_hull_meV_per_atom": 0, "cohesive_energy_eV_per_atom": 4.44, "band_gap_eV": 0.69, "gap_is_direct": true, "least_direct_gap_eV": 0.69, "density_g_per_cm3": 5.8, "volume_Å3_per_atom": 32.41, "magnetic_order": "ferromagnetic", "kind_of_order_is_decided_in_this_method": false, "net_moment_μB_per_formula_unit": 10.0, "formation_energy_with_spin_orbit_eV_per_atom": -1.896, "band_gap_with_spin_orbit_eV": 0.71, "dimensions_of_bonding": 3, "is_polar": false, "nearest_neighbours_Å": {"Pu–Se": 2.95, "La–Se": 3.02, "Rb–Se": 3.42}, "neighbours": {"Rb1": "6 Se (2 at 3.42 and 4 at 3.46 Å) [RbSe₆ octahedron, angles 78 to 102°]", "Rb2": "6 Se (2 at 3.42, 2 at 3.45 and 2 at 3.47 Å) [RbSe₆ octahedron, angles 78 to 103°]", "La": "6 Se at 3.02 Å [LaSe₆ octahedron, angles 85 to 95°]", "Pu": "6 Se (4 at 2.95 and 2 at 2.96 Å) [PuSe₆ octahedron, angles 85 to 94°]", "Se1": "2 Pu at 2.95 Å, 1 La at 3.02 Å and 3 Rb (1 at 3.42 and 2 at 3.45 Å)", "Se2": "2 Pu at 2.95 and 2.96 Å, 1 La at 3.02 Å and 3 Rb (1 at 3.42, 1 at 3.46 and 1 at 3.47 Å)"}, "lowest_mixture_of_other_formulas": [{"formula": "RbPuSe2", "space_group": "R-3m", "share_of_atoms": 0.667, "formation_energy_eV_per_atom": -1.82, "structure_is_by_analogy": true}, {"formula": "RbLaSe2", "space_group": "R-3m", "share_of_atoms": 0.333, "formation_energy_eV_per_atom": -2.088, "structure_is_from": "the Materials Project"}], "energy_above_that_mixture_meV_per_atom": -1}, "structure": {"cell": {"a": 7.585, "b": 13.046, "c": 8.255, "beta": 107.8}, "sites": [["Rb", "2a", 0, 0, 0], ["Rb", "4g", 0, 0.3349, 0], ["La", "2d", 0, 0.5, 0.5], ["Pu", "4h", 0, 0.1668, 0.5], ["Se", "4i", 0.2272, 0, 0.7005], ["Se", "8j", 0.2368, 0.3299, 0.7014]], "relaxed_in": "r²SCAN+rVV10", "before_relaxation": {"source": "a calculated one from the Alexandria database", "space_group": "C2/m", "cell": {"a": 7.575, "b": 13.121, "c": 8.36, "beta": 107.59}, "sites": [["Rb", "2a", 0, 0, 0], ["Rb", "4g", 0, 0.3347, 0], ["La", "2d", 0, 0.5, 0.5], ["Pu", "4h", 0, 0.1668, 0.5], ["Se", "4i", 0.2231, 0, 0.6969], ["Se", "8j", 0.2371, 0.3288, 0.6972]]}}, "notes_on_the_results": {"notes": ["Through its 6 Se, La shares edges with 6 Pu. Through its 6 Se, Pu shares edges with 3 La and 3 Pu. That count leaves out Rb.", "The magnetic order is undecided, since the lowest states are too close to rank with confidence.", "The gap depends on the order: in r²SCAN+rVV10 and on the same k-points, another state, with opposed spins and no net moment, has a gap that is 0.25 eV wider.", "The band gap is direct, at Γ. Both edges of the gap belong to the majority spin. r²SCAN puts the filled 5f levels of plutonium too high and the empty ones too low, so the real gap may be much wider than r²SCAN's."]}, "run_times": {"relaxation_and_ground_state": ["The learned potential PET-OMat, first guess at the structure, which DFT may not use (12 atoms): 6 s on 4 vCPUs (Intel Xeon).", "r²SCAN+rVV10 single point, 4 runs (12 atoms, spin-polarised): from 2.0 min (32 k-points, light settings) to 3.1 min (3×3×3 k-mesh) on 4 vCPUs (Intel Xeon), summing to 10 min.", "r²SCAN+rVV10 single point, 16 runs (spin-polarised): from 33 s (24 atoms, 16 k-points, light settings) to 6.7 min (48 atoms, 12 k-points, light settings) on 16 vCPUs (Intel Xeon), summing to 30 min.", "r²SCAN+rVV10 relaxation, 2 runs (spin-polarised): 4.8 min (12 atoms, 48 k-points, 5 steps) and 6.2 min (24 atoms, 30 k-points, 4 steps) on 16 vCPUs (Intel Xeon).", "r²SCAN+rVV10 single point with band energies, 3 runs (12 atoms, spin-polarised): from 72 s (120 k-points, bands at 5 k-points) to 2.0 min (120 k-points, bands at 118 k-points) on 16 vCPUs, summing to 4.8 min.", "r²SCAN+rVV10+SOC single point with band energies (12 atoms, 32 k-points, bands at 14 k-points): 4.2 min on 16 vCPUs (Intel Xeon).", "Together these used 14 vCPU-hours."]}}